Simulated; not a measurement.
{"formula": "CdBeTe2", "space_group": "Pna2_1", "property": "spontaneous polarisation and its reversal", "method": {"name": "r²SCAN+rVV10, by the Berry phase along a path from a relaxed non-polar structure, at 0 K", "program": "The DFT code, with our own scripts for that structure, the path, the branch and the barrier", "known_error": "In our tests on 22 ferroelectric phases, the polarisation at 0 K was typically 28% from the one measured at finite temperature and usually too high, by half or more in all five with barriers under 5 meV per atom. At worst it was 6.6 times the measured one in SrBi₂Ta₂O₉ and 3.5 times in Sn₂P₂S₆, or 1.9 and 2.3 times other published values, which we took up only after seeing those misses. No measurement tests the barrier or the field."}, "notes": ["The polarisation is the change from the reference, a non-polar structure halfway to the reversed crystal, on the one branch that the Berry phase follows over 7 points of a path from there to the crystal, which are interpolated and not relaxed. It is the charge that this route carries, and one that moves other atoms, or turns whole molecules, can give another size or the opposite sign.", "The reference was relaxed with its symmetry held, and is given with its own axes, origin and order of sites.", "The shifts of the crystal's sites run from the reference to the crystal, and are measured from the mean of the Te atoms.", "The reference is the top of the path. Another route could be easier.", "The ideal field comes from the path's steepest slope of the energy against the polarisation, with the whole crystal turning over at once. Real crystals switch at far lower fields, by moving the walls between domains, if they don't break down first.", "Of six far references that were found, DFT was given only the two that a learned potential, PET-OMat, chose after relaxing each itself. No value here is the potential's.", "References were sought only in the crystal's primitive cell. An antipolar order that needs a larger cell wasn't tried, and could lie far lower, even below the crystal.", "Beside a near reference, a far one is taken for the top of the polar well only where a firm path with a low barrier leads to it.", "The values leave out spin–orbit coupling.", "The remaining notes are on the crystal's structure and ground state.", "The gap in r²SCAN+rVV10 is typically 20 to 30% too narrow, by our tests.", "With spin–orbit coupling a gap in r²SCAN+rVV10 is usually too narrow, so it needn't be nearer the real one than the gap without."], "caution": "Some of these results are doubtful; see the notes after them.", "values": {"spontaneous_polarisation_μC_per_cm2": 51.1, "switching_barrier_upper_bound_meV_per_atom": 234, "polar_well_depth_upper_bound_meV_per_atom": 234, "ideal_switching_field_upper_bound_MV_per_cm": 40.1, "its_components_along_the_axes_μC_per_cm2": {"c": -51.1}, "quanta_between_branches_μC_per_cm2": {"c": 25.4}, "shifts_along_the_polarisation_Å": {"Cd": 0.9, "Be": 0.89, "Te1": -0.18, "Te2": 0.18}, "reference_band_gap_eV": 1.01, "reference_energy_above_the_crystal_meV_per_atom": 234, "reference_structure": {"space_group": "Pnma", "cell": {"a": 7.556, "b": 7.113, "c": 8.876}, "sites": [["Cd", "4c", 0.0836, 0.25, 0.1145], ["Be", "4c", 0.0777, 0.25, 0.6342], ["Te", "4c", 0.3927, 0.25, 0.6494], ["Te", "4c", 0.4425, 0.25, 0.1024]]}}, "structure": {"cell": {"a": 7.326, "b": 8.611, "c": 7.044}, "sites": [["Cd", "4a", 0.0871, 0.1232, 0], ["Be", "4a", 0.0735, 0.6261, 0.0023], ["Te", "4a", 0.0592, 0.6021, 0.6542], ["Te", "4a", 0.1062, 0.1479, 0.602]], "relaxed_in": "r²SCAN+rVV10", "starting_structure": "a calculated one from the Alexandria database"}, "ground_state": {"method": "r²SCAN+rVV10", "program": "dft", "energy_above_hull_meV_per_atom": 18, "magnetic_order": "none"}, "notes_on_the_results": {"notes": ["The path has a gap at every point that was calculated.", "The search went on to far references, which take a large shear, or a shift of over 1.2 Å for some atom or 0.56 Å as a root mean square. Their paths' values are printed only for comparison, since a real crystal may well not switch by so long a route.", "A far one, in space group C222_1, lies 143 meV per atom above the crystal. Its unrelaxed path's barrier is 292 meV per atom, and it carries 25.1 μC/cm².", "A far one, in space group I4_1/amd, lies 369 meV per atom above the crystal. It gives no polarisation, since it has no gap, or one under 0.15 eV, in r²SCAN+rVV10 (whose gaps are usually too narrow)."]}, "run_times": {"this_property": ["r²SCAN+rVV10 relaxation, 7 runs (16 atoms): from 18 s (96 k-points, 2 steps) to 49 s (100 k-points, 7 steps) on 16 vCPUs (Intel Xeon), summing to 3.6 min.", "r²SCAN+rVV10 single point with band energies, 2 runs (16 atoms): 21 s (24 k-points, bands at 57 k-points) and 60 s (54 k-points, bands at 76 k-points) on 16 vCPUs (Intel Xeon).", "r²SCAN+rVV10 single point with band energies, 2 runs (16 atoms): 31 s (24 k-points, bands at 11 k-points) and 39 s (54 k-points, bands at 4 k-points) on 4 vCPUs (Intel Xeon).", "r²SCAN+rVV10 single point with Berry-phase polarisation, 13 runs (16 atoms, 80 k-points): 9 to 30 s each on 16 vCPUs, summing to 4.3 min.", "r²SCAN+rVV10 single point with Berry-phase polarisation, 4 runs (16 atoms, 80 k-points): 54 to 60 s each on 4 vCPUs (Intel Xeon), summing to 3.8 min.", "The learned potential PET-OMat, screening of polarisation-switching paths (16 atoms, 6 paths): 30 s on 4 vCPUs (AMD EPYC).", "r²SCAN+rVV10 single point (16 atoms, 90 k-points): 20 s on 16 vCPUs (Intel Xeon).", "Together these used 2.9 vCPU-hours."]}}